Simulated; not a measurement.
{"formula": "OsSi", "space_group": "P2_13", "property": "the gap and the moments in HISS, a hybrid with two range separations", "method": {"name": "a middle-range hybrid, starting from the crystal as relaxed in r²SCAN", "program": "dft", "run_in": "HISS", "in_general": "HISS has exact exchange only at middle range (Lucero et al., 2012). Spin–orbit coupling and zero-point motion are left out. Allowing for those, in our tests it usually beat HSE06 in main-group semiconductors above 1.5 eV (tetrahedral ones mostly within 0.3), copper and silver halides, and wide-gap ionic crystals, though there it stays too narrow. Narrower gaps were too wide, and transition-metal oxides' by up to 3 eV. The DFT code gives the levels and the moments, and our own scripts find the band edges among them.", "caveats": ["The authors of HISS fitted its three parameters partly to the band gaps of a small set of solids, and this crystal may have been among them."]}, "notes": ["The DFT code calculated the crystal as relaxed in r²SCAN, with no atom moved, in HISS, which has exact exchange only at middle range, on PBE: at most 36%, where two electrons are 0.8 Å apart, and none where they meet or are far apart."], "structure": {"cell": {"a": 4.758}, "sites": [["Os", "4a", 0.1264, 0.1264, 0.1264], ["Si", "4a", 0.4145, 0.4145, 0.4145]], "relaxed_in": "r²SCAN", "starting_structure": "a measured one from the Crystallography Open Database"}, "values": {"band_gap_by_HISS_in_eV": 1.44, "excess_of_the_least_direct_gap_over_the_band_gap_by_HISS_in_eV": 0.06}, "notes_on_the_results": {"notes": ["Band gap (HISS): 1.44 eV, indirect, from a point near k = (0.29, 0, 0) to a point near k = (0.4, 0.04, 0). At their nearest, the two edges' k-points lie 0.15 Å⁻¹ apart. The least direct gap is 1.49 eV, at a point near k = (0.35, 0, 0). r²SCAN's own gap is 0.61 eV, and its least direct gap is 0.67 eV. Here k is in the reciprocal axes of the conventional cell."]}, "run_times": {"this_calculation": ["HISS single point with band energies (8 atoms, 128 k-points, bands at 3 k-points): 35 s on 16 vCPUs (AMD EPYC)."]}}